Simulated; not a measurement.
{"formula": "CsHgRhF6", "space_group": "P312", "property": "relaxed structure and formation energy", "method": {"name": "r²SCAN", "program": "dft", "known_error": "On oxides and halides in our tests, it missed measured formation enthalpies by 0.07 eV per atom and volumes by 1% on average. Its competing phases and elements may have used any of our builds. Put on one zero, their energies agreed within 0.13 meV per atom in nine of ten, but about one magnetic run in fifty ended in another state."}, "notes": ["A learned potential took the relaxation's first steps, and DFT finished it. No distortion of lower symmetry was looked for, except any that an order of spins or orbitals brings, so the crystal may be unstable against one.", "The values with spin–orbit coupling rest on a further run, with no atom moved. All the others leave it out.", "The hull is built from a list of measured and predicted phases of these elements, in the same method. Most of those were relaxed by a learned potential and then loosely by DFT, which in a few left the potential's cell as it was.", "In our tests the cohesive energies of 22 transition metals missed by 0.4 eV per atom on average, and a compound carries its elements' errors in proportion.", "The formation energy is relative to bcc Cs, solid Hg, fcc Rh and F₂ molecules.", "Our list of phases has no other structure of this formula, so none was compared.", "In our tests on compounds of Rh, Ir, Pd, Pt or Au with oxygen or a halogen, the gap in r²SCAN was typically 30 to 50% narrower than HSE06's, which may itself be too wide.", "With spin–orbit coupling a gap in r²SCAN is usually too narrow, so it needn't be nearer the real one than the gap without."], "values": {"formation_energy_eV_per_atom": -2.053, "energy_above_hull_meV_per_atom": 6, "cohesive_energy_eV_per_atom": 3.37, "band_gap_eV": 2.01, "gap_is_direct": false, "least_direct_gap_eV": 2.08, "density_g_per_cm3": 4.93, "volume_Å3_per_atom": 20.61, "magnetic_order": "none", "formation_energy_with_spin_orbit_eV_per_atom": -2.048, "band_gap_with_spin_orbit_eV": 1.89, "least_direct_gap_with_spin_orbit_eV": 1.99, "dimensions_of_bonding": 3, "is_polar": false, "nearest_neighbours_Å": {"Rh–F": 1.98, "Hg–F": 2.33, "Cs–F": 2.98}, "neighbours": {"Cs": "6 F at 2.98 Å [CsF₆ octahedron, angles 78 to 108°]", "Hg": "6 F at 2.33 Å", "Rh": "6 F at 1.98 Å [RhF₆ octahedron, angles 85 to 92°]", "F": "1 Rh at 1.98 Å, 1 Hg at 2.33 Å (Rh–F–Hg 103°) and 1 Cs at 2.98 Å"}, "shortest_distances_of_other_pairs_Å": {"Hg–Rh": 3.37}, "lowest_mixture_of_other_formulas": [{"formula": "Cs2RhF6", "space_group": "P-3m1", "share_of_atoms": 0.5, "formation_energy_eV_per_atom": -2.474, "structure_is_from": "the Materials Project"}, {"formula": "RhF3", "space_group": "R-3c", "share_of_atoms": 0.222, "formation_energy_eV_per_atom": -1.811, "structure_is_from": "the Materials Project"}, {"formula": "HgF2", "space_group": "Fm-3m", "share_of_atoms": 0.167, "formation_energy_eV_per_atom": -1.614, "structure_is_from": "the Materials Project"}, {"formula": "HgF", "space_group": "I4/mmm", "share_of_atoms": 0.111, "formation_energy_eV_per_atom": -1.358, "structure_is_from": "the Materials Project"}], "energy_above_that_mixture_meV_per_atom": 6}, "structure": {"cell": {"a": 5.84, "c": 6.281}, "sites": [["Cs", "1a", 0, 0, 0], ["Hg", "1d", "1/3", "2/3", 0.5], ["Rh", "1f", "2/3", "1/3", 0.5], ["F", "6l", 0.3909, 0.0448, 0.674]], "relaxed_in": "r²SCAN", "before_relaxation": {"source": "a calculated one from the Alexandria database", "space_group": "P312", "cell": {"a": 5.982, "c": 6.203}, "sites": [["Cs", "1a", 0, 0, 0], ["Hg", "1d", "1/3", "2/3", 0.5], ["Rh", "1f", "2/3", "1/3", 0.5], ["F", "6l", 0.3933, 0.0466, 0.6773]]}}, "notes_on_the_results": {"notes": ["Through its 6 F, Hg shares edges with 3 Rh. Through its 6 F, Rh shares edges with 3 Hg. That count leaves out Cs.", "No moments survive from a start with parallel spins.", "The band gap is indirect, from L to Γ. The least direct gap lies at Γ."]}, "run_times": {"relaxation_and_ground_state": ["The learned potential PET-MAD, first guess at the structure, which DFT may not use (9 atoms): 18 s on 4 vCPUs (AMD EPYC).", "r²SCAN single point, 3 runs (9 atoms): from 11 s (4×4×4 k-mesh) to 19 s (294 k-points) on 4 vCPUs (Intel Xeon), summing to 44 s.", "r²SCAN relaxation (9 atoms, 4×4×4 k-mesh, 5 steps): 17 s on 4 vCPUs (Intel Xeon).", "r²SCAN single point with band energies, 2 runs (9 atoms, 4×4×4 k-mesh): 13 s (bands at 22 k-points) and 25 s (bands at 63 k-points) on 4 vCPUs (Intel Xeon).", "r²SCAN+SOC single point with band energies (9 atoms, 4×4×4 k-mesh, bands at 9 k-points): 25 s on 4 vCPUs (Intel Xeon).", "r²SCAN+SOC single point with band energies (9 atoms, 4×4×4 k-mesh, with a search for the band edges over many further k-points): 12 s on 16 vCPUs (Intel Xeon).", "Together these used 13 vCPU-minutes."]}}